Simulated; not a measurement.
{"formula": "Tl2HfTe3O12", "space_group": "R-3m", "property": "effective masses", "method": {"name": "r²SCAN without spin–orbit coupling or phonons, as the bare bands' conductivity masses, averaged over each edge's carriers at 300 K", "program": "The DFT code and BoltzTraP2 26.3.1", "known_error": "We have no test on bands as narrow as its holes', whose masses depend strongly on the functional, and whose real carriers often hop as small polarons, while in our tests the electrons' masses of 12 semiconductors were 8% off HSE06's."}, "notes": ["A carrier's mass is the harmonic mean over directions.", "The distance to the next band is the least at one k-point, among the states within 0.1 eV of the edge.", "Coordinates of k are in the reciprocal axes of the conventional cell.", "The remaining notes are on the crystal's structure and ground state.", "The gap in r²SCAN is typically 20 to 30% too narrow, by our tests."], "caution": "Some of these results are doubtful; see the notes after them.", "structure": {"cell": {"a": 7.218, "c": 18.055}, "sites": [["Tl", "6c", 0, 0, 0.3657], ["Hf", "3a", 0, 0, 0], ["Te", "9d", 0.5, 0, 0.5], ["O", "18h", 0.131, 0.869, 0.1884], ["O", "18h", 0.1347, 0.8653, 0.9347]], "relaxed_in": "r²SCAN", "starting_structure": "a calculated one from the Alexandria database"}, "values": {"electron_mass_mₑ": 0.53, "electron_masses_by_direction_mₑ": {"in the ab plane": 0.55, "along c": 0.48}, "electron_density_of_states_mass_mₑ": 0.52, "effective_density_of_conduction_states_at_300_K_per_cm3": 9.3e+18, "conduction_bottom_at": "Γ", "distance_to_the_next_conduction_band_eV": 2.61, "hole_mass_mₑ": 3.2, "hole_masses_by_direction_mₑ": {"in the ab plane": 6.5, "along c": 1.6}, "hole_density_of_states_mass_mₑ": 10, "effective_density_of_valence_states_at_300_K_per_cm3": 8.1e+20, "valence_top_at": "near k = (0.2, 0, 1.4)", "distance_to_the_next_valence_band_eV": 0.0}, "ground_state": {"method": "r²SCAN", "program": "dft", "energy_above_hull_meV_per_atom": 0, "magnetic_order": "none"}, "notes_on_the_results": {"notes": ["HSE06 puts the valence top at zone-boundary point k = (0, 0.5, 1), so the holes' masses may differ from these."]}, "run_times": {"this_property": ["r²SCAN single point with band energies, 2 runs (18 atoms, 50 k-points): 7 s (bands at 1 k-point) and 15 s (bands at 32 k-points) on 4 vCPUs (AMD EPYC).", "r²SCAN single point with band energies, 4 runs (18 atoms, 50 k-points): from 15 s to 22 s (both of those: bands at 320 k-points) on 16 vCPUs (AMD EPYC), summing to 73 s.", "BoltzTraP2, band interpolation and Boltzmann transport (18 atoms, 6 bands, 447 irreducible k-points): 4 s on 4 vCPUs (AMD EPYC).", "Together these used 21 vCPU-minutes."]}}